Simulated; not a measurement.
{"molecule": "SiMe2(nBu)", "what": "The cross section and rate for the ionisation of butyldimethylsilicon by electrons, with its polarisability, in the gas", "formula": "C6H15Si", "ligands": {"Me": "methyl", "nBu": "butyl"}, "about": "Each species is calculated as one molecule in vacuum, in its lowest form found. Molecules are chosen to fill series, and some have never been made.", "series": ["The ions of MMe2(nBu), in the gas", "The ions of Si(nBu)X2, in the gas", "The ions of SiMe2X, in the gas"], "method": {"structure": "The lowest form found of the neutral, a doublet, from starts that the learned potential OrbMol-v2 proposed. It was relaxed in ωB97X-D3(BJ), in PySCF.", "cross_section": "The binary-encounter-Bethe (BEB) model of Kim and Rudd (Phys. Rev. A 50, 3954), a formula with no fitted constant, on the binding and kinetic energies of Hartree–Fock orbitals from PySCF 2.15.1. Those are in def2-TZVP. The level with the largest share (96%) of the orbital that ωB97X-D3(BJ)'s ion lacks is moved to ωB97M-V's vertical ionisation energy, as is any that lies above that, and the others keep Hartree–Fock's energies, which are often too deep. The rates depend strongly on those levels, so they're rougher than the peak. It's the total over all the ions that a collision gives, but leaves out excitation followed by autoionisation. Orbitals of like energies are listed together. Atoms beyond Ne have that basis uncontracted, and SBKJC core potentials, after Huo and Kim (Chem. Phys. Lett. 319, 576). Ionisation from those cores is left out.", "on_G₀W₀'s_levels": "The same sum, on ωB97X-D3(BJ)'s orbitals in that basis, with their binding energies from PySCF's G₀W₀ (density-fitted, by analytic continuation), and with no level moved. Each estimates a band of the photoelectron spectrum, without spin–orbit coupling, though beyond about 20 eV a real band often breaks up into satellites. Levels that DFT puts deeper than 40 eV only keep DFT's energies, and are marked so. A level's make-up is Löwdin's, in the free atoms' orbitals. Each spin has levels of its own, which only roughly stand for the ion's multiplets.", "dipole_and_polarisability": "ωB97M-V without its VV10 term, in PySCF, with all electrons in x2c-TZVPPall and diffuse functions. The polarisability is the electronic part alone, from the dipole in small static fields."}, "checks_against_measurements": ["On 13 measured peak cross sections of main-group molecules (etchants, CO2 and halides of Si, Ga, Ge and Sn), BEB on Hartree–Fock's levels is off by a mean of 1.54 Å² (20.6%), and it misses the limits that were set beforehand (20% in values, 50% in their differences, and 85% of those with the right sign). Its mean signed error is -9.8%, and its largest is 3.71 Å². Its differences between related molecules are 38% off, and 10 of the 11 that are clearly not zero have the right sign. On those 13, BEB on G₀W₀'s levels is off by 22.7%, and misses the limits too. On 7 more (alcohols, oxides of nitrogen and C2H2), which are too few to judge, the two are off by 12.5% and 20.6%, or 16.1% and 19.5% with a rough value for SiMe4.", "The rates, and the cross sections away from the peak, aren't checked.", "On 240 measured photoelectron bands up to 20 eV, of 50 small closed-shell molecules with no metal (matched in order), G₀W₀ is off by a mean of 0.24 eV (1.6%) and at most 1.0 eV, which passes the limit of 3% that was set beforehand. On 58 measured first bands of closed shells, many with heavy atoms, G₀W₀ is off by a mean of 0.15 eV (1.3%) and at most 0.5 eV, which passes the limit of 3% that was set beforehand. Radicals' aren't checked.", "On 16 measured polarisabilities (of hydrides, halides, three metallocenes and OsO4), ωB97M-V is off by a mean of 0.31 Å³ (3.6%), which passes the limit of 6% that was set beforehand, as do its trends. It had no case like this one, so this counts as unchecked."], "vertical_ionisation_energy_eV": {"ωB97M-V": 6.88, "PBE0-D3(BJ)": 7.05, "r²SCAN-D4": 7.08, "B2GP-PLYP-D3(BJ)": 7.0, "CCSD(T)": 7.07}, "Hartree–Fock_orbitals_[binding_eV,kinetic_eV,electrons]": [[8.0, 18.4, 1, "moved to the ionisation energy"], [11.0, 29.4, 1], [11.2, 29.3, 1], [11.7, 29.1, 2], [12.5, 33.1, 2], [12.7, 30.2, 2], [13.0, 31.0, 2], [13.8, 28.6, 2], [14.5, 26.3, 4], [14.8, 25.5, 3], [15.2, 24.5, 3], [15.8, 26.3, 4], [16.1, 22.6, 1], [16.7, 21.6, 1], [17.5, 21.2, 2], [21.3, 31.4, 2], [23.3, 35.1, 2], [25.0, 33.0, 2], [25.7, 31.3, 2], [26.7, 33.2, 2], [29.1, 34.1, 2], [305.0, 435.9, 12]], "BEB_cross_section_Å²": {"8 eV": 0.254, "10 eV": 0.69, "12 eV": 1.17, "15 eV": 2.83, "20 eV": 7.41, "30 eV": 14.0, "50 eV": 19.2, "70 eV": 20.1, "100 eV": 19.4, "200 eV": 15.1, "500 eV": 8.69, "1000 eV": 5.23}, "its_peak": {"eV": 70, "Å²": 20.1}, "BEB_rate_coefficient_for_Maxwellian_electrons_m³_per_s": {"kT = 2 eV": {"value": 8.9e-16, "with_the_methods'_highest_and_lowest_ionisation_energies": [7.9e-16, 8.9e-16]}, "kT = 3 eV": {"value": 5.1e-15, "with_the_methods'_highest_and_lowest_ionisation_energies": [4.8e-15, 5.1e-15]}, "kT = 5 eV": {"value": 2.9e-14, "with_the_methods'_highest_and_lowest_ionisation_energies": [2.8e-14, 2.9e-14]}, "kT = 10 eV": {"value": 1.4e-13, "with_the_methods'_highest_and_lowest_ionisation_energies": [1.4e-13, 1.4e-13]}}, "on_G₀W₀'s_levels": {"G₀W₀_levels_[binding_eV,kinetic_eV,electrons,make-up]": [[7.4, 18.7, 1, "64% Si 3p"], [10.4, 29.9, 2, "64% C 2p"], [10.9, 29.9, 2, "71% C 2p"], [11.8, 32.1, 3, "63% C 2p, 35% H 1s"], [12.1, 32.0, 2, "66% C 2p, 31% H 1s"], [12.2, 32.2, 1, "67% C 2p, 30% H 1s"], [13.0, 29.2, 2, "60% C 2p, 37% H 1s"], [13.7, 27.1, 3, "60% C 2p, 37% H 1s"], [14.0, 26.2, 4, "60% C 2p, 36% H 1s"], [14.3, 24.9, 3, "61% C 2p, 32% H 1s"], [14.8, 26.7, 4, "69% C 2p, 24% H 1s"], [15.0, 22.5, 1, "64% C 2p"], [15.4, 22.1, 1, "61% C 2p"], [16.2, 21.6, 2, "66% C 2p, 22% H 1s"], [19.2, 31.9, 1, "33% C 2p, 33% H 1s"], [19.2, 32.0, 1, "33% H 1s, 33% C 2p"], [20.6, 36.1, 2, "43% C 2s, 31% H 1s"], [22.0, 33.9, 2, "52% C 2s, 37% H 1s"], [22.5, 32.3, 2, "51% C 2s, 32% H 1s"], [23.3, 33.4, 2, "53% C 2s, 26% H 1s"], [25.2, 34.7, 2, "64% C 2s, 24% H 1s"], [279.1, 435.5, 12, "99% C 1s", "DFT's"]], "BEB_cross_section_Å²": {"8 eV": 0.117, "10 eV": 0.496, "12 eV": 1.16, "15 eV": 3.49, "20 eV": 8.79, "30 eV": 16.1, "50 eV": 21.6, "70 eV": 22.4, "100 eV": 21.4, "200 eV": 16.5, "500 eV": 9.43, "1000 eV": 5.66}, "its_peak": {"eV": 68, "Å²": 22.4}, "BEB_rate_coefficient_for_Maxwellian_electrons_m³_per_s": {"kT = 2 eV": 8.1e-16, "kT = 3 eV": 5.4e-15, "kT = 5 eV": 3.3e-14, "kT = 10 eV": 1.6e-13}, "agreement": "Its first level, at 7.38 eV, is 7% above ωB97M-V's vertical ionisation energy. Its peak is 11% above that on Hartree–Fock's levels, and its rate at kT = 3 eV is 7% above theirs."}, "in_ωB97M-V": {"dipole_moment_D": 0.58, "mean_polarisability_Å³": 16.3}, "atoms_in_ωB97X-D3(BJ)_Å": "Si 0.000 0.000 0.000; C 1.489 -0.527 1.021; H 2.182 0.324 1.149; H 1.190 -0.873 2.022; H 2.043 -1.343 0.530; C -0.894 1.420 0.852; H -0.236 2.306 0.902; H -1.809 1.709 0.312; H -1.178 1.149 1.880; C -2.750 1.077 -3.727; C -1.703 0.373 -2.868; C -0.487 1.250 -2.562; C 0.578 0.545 -1.714; H -2.327 1.388 -4.697; H -3.129 1.985 -3.227; H -3.613 0.424 -3.932; H -1.364 -0.550 -3.371; H -2.161 0.041 -1.918; H -0.045 1.592 -3.515; H -0.826 2.165 -2.045; H 1.439 1.221 -1.551; H 0.980 -0.330 -2.253", "run_times": ["ωB97X-D3(BJ) relaxations of a neutral species, with its vibrations, and its single points in four functionals and with spin–orbit coupling, and its ions at that structure, its Hartree–Fock orbitals and its dipole in small fields, in PySCF (22 atoms): 909 s on 8 vCPUs (AMD EPYC).", "ωB97X-D3(BJ) single points of a neutral and its cation, with the neutral's Hartree–Fock orbitals and G0W0 levels, in PySCF (22 atoms): 204 s on 8 vCPUs (AMD EPYC)."]}